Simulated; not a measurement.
{"formula": "CaMg2Ga2N4", "space_group": "Cm", "property": "Seebeck coefficient against doping and temperature", "of": {"carriers": "holes"}, "method": {"name": "Boltzmann equation at a constant relaxation time, on HSE06's bands with spin–orbit coupling, as our own script fitted them to its levels and r²SCAN's", "program": "The DFT code and BoltzTraP2 26.3.1", "known_error": "In our only tests with gaps over 1 eV in r²SCAN, on three oxides and TiCoSb, whose gaps reach 2.2 eV, it fell short of all 14 measured coefficients, typically by a third."}, "notes": ["BoltzTraP2 interpolated the bands from 487 k-points that symmetry leaves distinct, and misses further points near the edges by about 2 meV.", "Each mass is that of one parabolic band with as many holes and the same conductivity or Seebeck coefficient.", "The values without an axis are for grains of all orientations side by side. In so low a symmetry the axes are the conductivity's principal ones, which are found anew at each doping and temperature.", "While one sign of carrier conducts, the coefficient depends on how the relaxation time changes with energy, and not on its length. The second set of values has scattering in proportion to the density of states, which in doped crystals missed measurements by more, nearly always falling short, and sometimes had the wrong sign.", "Doping only moves the Fermi level in the static crystal's bands, which is crude at 10²¹ per cm³. Phonon drag and polarons are left out, and whether the crystal can be so doped or so heated isn't calculated.", "The remaining notes are on the crystal's structure and ground state.", "The gap in r²SCAN is typically 20 to 30% too narrow, by our tests."], "caution": "Some of these results are doubtful; see the notes after them.", "structure": {"cell": {"a": 11.35, "b": 3.291, "c": 8.157, "beta": 132.48}, "sites": [["Ca", "2a", 0, 0, 0], ["Mg", "2a", 0.2049, 0, 0.8536], ["Mg", "2a", 0.6699, 0, 0.4882], ["Ga", "2a", 0.4126, 0, 0.6173], ["Ga", "2a", 0.8525, 0, 0.2175], ["N", "2a", 0.2808, 0, 0.6911], ["N", "2a", 0.4386, 0, 0.1908], ["N", "2a", 0.6272, 0, 0.9137], ["N", "2a", 0.8484, 0, 0.4473]], "relaxed_in": "r²SCAN", "starting_structure": "a calculated one, made by putting other elements into a structure from the Materials Project or the Crystallography Open Database and relaxing it with the learned potential PET-OMat"}, "values": {"net_doping_per_cm3": [1e+18, 1e+19, 1e+20, 1e+21], "seebeck_coefficient_microvolt_per_K": {"300 K": [722, 524, 328, 146], "600 K": [798, 600, 402, 207], "900 K": [840, 642, 444, 248]}, "seebeck_coefficient_with_scattering_by_density_of_states_microvolt_per_K": {"300 K": [643, 446, 258, 116], "600 K": [758, 560, 364, 179], "900 K": [805, 607, 409, 215]}, "seebeck_coefficient_by_axis_microvolt_per_K": {"best conducting": {"300 K": [755, 556, 358, 159], "600 K": [807, 608, 410, 210], "900 K": [844, 645, 447, 249]}, "second": {"300 K": [689, 491, 296, 124], "600 K": [782, 584, 387, 198], "900 K": [835, 636, 439, 246]}, "third": {"300 K": [719, 521, 326, 147], "600 K": [804, 605, 407, 214], "900 K": [842, 643, 445, 248]}}, "conductivity_over_relaxation_time_1e18_per_ohm_m_s": {"300 K": [0.014, 0.14, 1.4, 14], "600 K": [0.013, 0.13, 1.3, 12], "900 K": [0.011, 0.11, 1.1, 11]}, "conductivity_over_relaxation_time_by_axis_1e18_per_ohm_m_s": {"best conducting": {"300 K": [0.019, 0.19, 1.9, 21], "600 K": [0.019, 0.19, 1.9, 19], "900 K": [0.018, 0.18, 1.8, 17]}, "second": {"300 K": [0.017, 0.17, 1.7, 13], "600 K": [0.012, 0.12, 1.2, 11], "900 K": [0.011, 0.11, 1.0, 10]}, "third": {"300 K": [0.0075, 0.075, 0.74, 6.8], "600 K": [0.0067, 0.067, 0.67, 6.5], "900 K": [0.0061, 0.061, 0.61, 6.0]}}, "fermi_level_below_the_valence_band_top_eV": {"300 K": [-0.14, -0.08, -0.02, 0.06], "600 K": [-0.35, -0.23, -0.11, 0.02], "900 K": [-0.58, -0.4, -0.22, -0.03]}, "conductivity_mass_in_electron_masses": {"300 K": [2.0, 2.0, 2.0, 2.1], "600 K": [2.2, 2.2, 2.2, 2.3], "900 K": [2.5, 2.5, 2.5, 2.5]}, "seebeck_mass_in_electron_masses": {"300 K": [5.9, 5.9, 5.9, 5.9], "600 K": [5.3, 5.3, 5.3, 5.1], "900 K": [4.9, 4.9, 4.9, 4.8]}, "highest_power_factor_over_relaxation_time_1e10_W_per_m_K2_s": {"300 K": 29, "600 K": 53, "900 K": 68}, "doping_at_that_power_factor_per_cm3": {"300 K": 9e+20, "600 K": 1e+21, "900 K": 1e+21}, "seebeck_coefficient_at_that_power_factor_microvolt_per_K": {"300 K": 157, "600 K": 207, "900 K": 248}, "gap_of_these_bands_eV": 2.86}, "ground_state": {"method": "r²SCAN", "program": "dft", "energy_above_hull_meV_per_atom": 14, "magnetic_order": "none"}, "notes_on_the_results": {"notes": ["The bands are r²SCAN's, corrected by a fit to HSE06's own levels at 66 k-points. Near the edges the fit misses a point that is left out of it by about 8 meV, on average.", "The bands have a gap of 2.86 eV, against a gap of 2.18 eV in r²SCAN with spin–orbit coupling.", "Within 0.3 eV of their top, the valence bands have maxima at Γ (one valley, shared by 2 bands), at a point near k = (0.01, 0.08, 0) (2 valleys, in one spin–orbit branch, 0.04 eV lower), at Γ (one valley, in one spin–orbit branch, 0.08 eV lower), at the zone-boundary point k = (0, 0, 0.5) (one valley, in one spin–orbit branch, 0.24 eV lower) and further off at other points. Here k is in the reciprocal axes of the conventional cell. Valleys with a barrier of under 15 meV between them count as one. Where the coupling parts the spins, a valley that is named for a point may lie beside it.", "The highest power factor is sought among the dopings of 10¹⁷ to 10²¹ per cm³ that give the coefficient the carriers' own sign, and leave the Fermi level within 0.5 eV of the gap. At 600 and 900 K it is still rising at one of those limits."]}, "run_times": {"this_property": ["r²SCAN+SOC single point with band energies, 7 runs (9 atoms, 81 k-points): from 9 s (bands at 20 k-points) to 23 s (bands at 104 k-points) on 16 vCPUs (AMD EPYC), summing to 1.9 min.", "Gaussian-process model of a hybrid's correction to the bands, 4 runs: 3 to 6 s each on 4 vCPUs (Intel Xeon), summing to 18 s.", "HSE06+SOC single point with band energies, 3 runs (9 atoms, 60 k-points, light settings): from 47 s (bands at 18 k-points) to 72 s (bands at 14 k-points) on 16 vCPUs (AMD EPYC), summing to 3.2 min.", "BoltzTraP2, band interpolation and Boltzmann transport (9 atoms, 14 bands, 487 irreducible k-points): 11 s on 4 vCPUs (Intel Xeon).", "BoltzTraP2, band interpolation and search for valleys (9 atoms, 14 bands, 487 irreducible k-points): 8 s on 4 vCPUs (Intel Xeon).", "Together these used 83 vCPU-minutes."]}}